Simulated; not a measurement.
{"material": "amorphous SiO₂/largely crystalline HfO₂ with an oxide layer of 75% Sc and 25% Ge", "family": "dipole layers between amorphous silica and largely crystalline hafnia", "design": {"dopant": "Ge", "codopant": "Sc", "share": 75}, "added_cations_1e14_per_cm2": {"Ge": 1.81, "Sc": 5.44}, "method": "Learned potentials made this structure. NEP89 quenched the two films, and PET-MAD relaxed them, and then, with every mass set to 25 u, melted the middle of the stack at 5000 K, held it at 3200 K for 4.5 ps, cooled it to 1400 K in 9 ps and then to 100 K, and relaxed it. r²SCAN at 500 eV (PAW, Γ point, dipole correction) then relaxed it for up to 12 steps, towards 0.12 eV/Å. Atoms tagged 0 stayed where the potentials put them, and those tagged 2 moved as one body. The undoped stacks' and crystalline oxides' values were calculated beforehand in the DFT code, with the same PAW files. A threshold shift is the vacuum step of a blank, which is the same stack with a layer of HfO₂, less this stack's.", "check_against_measurements": "This method missed its check: for six elements, differences between mean shifts were 0.32 V off, where 0.25 was allowed and predicting no change gives 0.44. That supports a large change's direction, and not its size. The other quantities are unchecked. No measured shift was compared for Ge. Measured with Sc alone, in other stacks: −0.05 V for a whole film of its oxide, with fixed charge taken out (Adachi et al., ECS Transactions 11(4), 157, 2007).", "limits": "There is no silicon channel, gate metal or fixed charge, and the layer was put at the interface by hand. The potentials have no explicit long-range electrostatics. PET-MAD's energies favour large dipoles more than r²SCAN's do, so it probably exaggerates differences between layers. The slab's free faces can set its gap. The melt's height is fixed by an assumed volume for each oxide, which the added thickness mostly repeats.", "note": "This is one small glass. Its step scatters from glass to glass by 0.6 to 1.2 V, depending on the layer, so only the mean of many is a prediction. A state's shares are as the DFT code divides it among the atoms, and another division would give other shares.", "zero_of_the_shifts": "The blank only adds HfO₂ to HfO₂, which should shift nothing, yet its vacuum step lies 0.26 ± 0.05 V from that of the stack with no layer, for an unknown cause. So the zero of these shifts is unsure by about that much, and those from the blank were mostly more negative than the measured ones. This layer's mean shift is negative from the blank and positive from the stack with no layer, so the calculation doesn't show which way it moves a threshold.", "threshold_shift_of_all_cells_V": {"mean": -0.05, "standard_error": 0.074, "cells": 128, "mean_from_the_stack_with_no_layer": 0.215}, "r2SCAN": {"vacuum_step_hafnia_less_silica_eV": -1.855, "slab_gap_eV": 3.609, "highest_filled_state_shares": {"Si": 0.02, "O": 0.94, "Hf": 0.0, "Sc": 0.03, "Ge": 0.0}, "lowest_empty_state_shares": {"Si": 0.0, "O": 0.4, "Hf": 0.6, "Sc": 0.0, "Ge": 0.01}, "threshold_shift_V": -0.011, "largest_force_left_eV_per_angstrom": 0.115, "dopants": {"Ge": {"effective_coordination_number": 4.33, "oxygen_bond_angstrom": 1.793, "share_of_its_oxygens_on_Si": 0.33, "share_of_its_oxygens_on_Hf": 0.67}, "Sc": {"effective_coordination_number": 4.5, "oxygen_bond_angstrom": 2.075, "share_of_its_oxygens_on_Si": 0.36, "share_of_its_oxygens_on_Hf": 0.59}}, "Si_O_Si_bridges": 42, "oxygens_on_one_Si": 12, "O_O_bonds": 0}, "structure_from_the_learned_potentials": {"cell_angstrom": [10.5, 10.5, 29.0], "elements": "Si O O O O Si O Si O O O O O O O O Si O O O O Si Si O Si Si Si Si O O O O O O O O O Si O O O Si Si O O O Si O Si Si Si Si O O Si O O O O O O O Si Si O O Si Si O Si O O O O O O O Hf O O O O O O Hf Hf Hf Hf Hf Hf Hf O O Hf Hf Hf Hf Hf Hf Hf Hf Hf Hf O O O O O Hf O O O Hf O O Hf O O O O O O O O O O O O O Hf O O Hf O O O O O Hf O O O O O O O O O O O O Sc O O O Sc O Sc Sc Sc O Ge O Sc Ge", "tags": "000001100110010111111111100010001000000110111110011101001001010011111110221112121112121112222121111112212212211121221112221222122211222211122112111111111111111111111", "positions_angstrom": [[9.438, 1.567, 7.42], [3.667, 6.087, 7.58], [10.252, 8.343, 5.8], [7.912, 2.169, 7.573], [0.241, 3.894, 8.701], [9.653, 9.143, 11.988], [3.692, 1.833, 10.905], [0.986, 3.529, 7.328], [6.335, 0.138, 7.335], [6.991, 5.463, 11.4], [4.78, 9.987, 10.709], [3.45, 8.221, 9.103], [4.907, 9.695, 5.443], [0.977, 1.644, 11.205], [9.073, 8.654, 8.299], [2.18, 3.12, 12.718], [2.371, 6.521, 11.285], [6.199, 1.469, 11.744], [1.428, 6.095, 10.032], [4.563, 9.372, 13.272], [3.004, 8.002, 11.539], [6.382, 6.774, 10.684], [2.666, 0.855, 16.559], [10.015, 8.012, 10.821], [0.035, 5.173, 9.754], [6.342, 1.71, 7.69], [2.511, 9.424, 8.513], [1.383, 8.343, 6.003], [6.864, 1.398, 14.252], [2.467, 2.821, 7.45], [5.47, 8.047, 7.383], [5.261, 2.635, 6.874], [7.252, 8.833, 17.945], [9.355, 0.16, 6.64], [1.267, 4.969, 6.654], [10.402, 2.577, 6.564], [9.43, 6.233, 9.04], [3.481, 10.419, 5.855], [10.253, 1.352, 8.814], [1.635, 10.198, 9.645], [5.366, 6.393, 9.477], [2.72, 5.62, 6.333], [3.32, 9.994, 14.099], [10.16, 4.486, 11.165], [5.757, 1.657, 9.231], [5.573, 7.63, 11.765], [2.456, 1.699, 11.932], [7.583, 8.795, 6.054], [6.082, 9.27, 6.519], [5.125, 1.091, 10.604], [4.454, 8.772, 11.777], [9.039, 7.685, 9.576], [2.229, 6.995, 5.569], [9.55, 10.433, 10.89], [9.071, 9.065, 6.71], [2.196, 9.582, 5.284], [8.062, 3.306, 12.665], [1.453, 8.596, 7.609], [3.56, 4.339, 5.667], [7.502, 7.712, 10.045], [3.37, 10.364, 7.495], [8.403, 8.558, 12.823], [4.518, 7.212, 8.392], [3.714, 2.834, 6.353], [5.801, 3.738, 13.13], [0.324, 9.576, 12.962], [6.682, 2.331, 13.0], [7.106, 4.734, 12.829], [10.115, 1.453, 14.54], [0.315, 0.581, 10.113], [2.66, 0.548, 13.01], [3.457, 1.497, 5.424], [0.286, 9.871, 21.689], [3.79, 2.097, 21.897], [8.491, 3.238, 15.676], [2.31, 6.414, 16.523], [0.128, 3.586, 17.959], [7.288, 0.625, 23.278], [4.125, 6.261, 18.486], [7.284, 9.87, 21.691], [7.516, 5.665, 14.062], [2.026, 3.503, 20.141], [9.644, 1.431, 17.13], [5.536, 7.032, 23.709], [7.46, 4.693, 19.619], [3.788, 0.623, 23.276], [8.098, 1.097, 15.797], [7.169, 10.218, 19.44], [4.05, 5.122, 16.437], [2.037, 8.462, 22.174], [9.037, 3.215, 22.193], [9.035, 4.589, 23.663], [2.038, 1.775, 23.713], [8.777, 7.422, 18.258], [5.537, 8.462, 22.173], [0.184, 9.772, 19.575], [5.493, 2.482, 17.977], [0.124, 2.926, 15.828], [5.55, 7.612, 17.974], [3.579, 4.722, 19.647], [3.909, 10.124, 19.466], [7.286, 5.881, 23.288], [3.786, 5.882, 23.287], [5.537, 0.924, 19.628], [9.036, 7.03, 23.709], [5.535, 9.836, 23.64], [1.496, 10.242, 16.627], [2.035, 4.589, 23.662], [5.538, 3.213, 22.194], [5.547, 6.442, 16.329], [8.353, 6.512, 16.559], [2.023, 2.28, 16.109], [0.286, 5.881, 23.286], [3.57, 5.352, 11.471], [3.785, 4.621, 21.708], [0.288, 0.625, 23.277], [3.894, 8.816, 17.928], [0.163, 8.224, 18.18], [8.905, 8.696, 20.054], [0.286, 4.623, 21.707], [5.536, 4.59, 23.662], [7.287, 4.623, 21.707], [0.866, 1.096, 19.241], [0.287, 2.1, 21.898], [9.04, 9.834, 23.642], [2.035, 7.031, 23.707], [5.501, 3.718, 19.96], [3.787, 7.345, 21.892], [0.286, 7.344, 21.89], [9.037, 8.46, 22.174], [1.842, 6.03, 19.455], [7.196, 3.703, 17.998], [2.039, 3.214, 22.193], [9.038, 1.774, 23.715], [7.286, 7.344, 21.891], [7.289, 2.099, 21.899], [6.854, 6.464, 19.023], [9.249, 5.838, 19.438], [0.408, 4.692, 19.605], [5.54, 1.774, 23.716], [2.038, 9.836, 23.642], [3.74, 3.74, 17.952], [5.494, 8.82, 19.96], [3.782, 9.87, 21.689], [3.355, 5.144, 14.519], [2.324, 8.791, 14.504], [5.475, 3.659, 16.185], [8.927, 0.664, 19.524], [3.653, 1.021, 17.905], [1.632, 6.093, 12.73], [0.292, 4.215, 14.306], [10.239, 3.267, 12.723], [2.098, 9.011, 19.937], [8.696, 9.682, 15.464], [3.749, 0.354, 15.393], [7.304, 4.741, 16.034], [10.371, 7.688, 14.949], [1.615, 6.936, 14.698], [0.246, 9.838, 14.938], [8.455, 7.746, 14.66], [9.162, 3.275, 20.028], [9.92, 2.017, 18.765], [6.818, 1.01, 17.395], [2.197, 7.577, 18.14], [2.867, 4.703, 12.953]]}, "structure_after_r2SCAN": {"cell_angstrom": [10.5, 10.5, 29.0], "elements": "Si O O O O Si O Si O O O O O O O O Si O O O O Si Si O Si Si Si Si O O O O O O O O O Si O O O Si Si O O O Si O Si Si Si Si O O Si O O O O O O O Si Si O O Si Si O Si O O O O O O O Hf O O O O O O Hf Hf Hf Hf Hf Hf Hf O O Hf Hf Hf Hf Hf Hf Hf Hf Hf Hf O O O O O Hf O O O Hf O O Hf O O O O O O O O O O O O O Hf O O Hf O O O O O Hf O O O O O O O O O O O O Sc O O O Sc O Sc Sc Sc O Ge O Sc Ge", "tags": "000001100110010111111111100010001000000110111110011101001001010011111110221112121112121112222121111112212212211121221112221222122211222211122112111111111111111111111", "positions_angstrom": [[9.438, 1.567, 7.42], [3.667, 6.087, 7.58], [10.252, 8.343, 5.8], [7.912, 2.169, 7.573], [0.241, 3.894, 8.701], [9.584, 9.232, 11.948], [3.632, 2.02, 10.844], [0.986, 3.529, 7.328], [6.335, 0.138, 7.335], [6.96, 5.614, 11.417], [4.676, 10.144, 10.722], [3.45, 8.221, 9.103], [4.907, 9.695, 5.443], [0.932, 1.724, 11.149], [9.073, 8.654, 8.299], [2.083, 3.284, 12.67], [2.301, 6.657, 11.227], [6.088, 1.661, 11.748], [1.406, 6.153, 9.969], [4.444, 9.506, 13.281], [2.918, 8.143, 11.524], [6.346, 6.907, 10.685], [2.5, 1.174, 16.465], [9.988, 8.048, 10.842], [0.036, 5.188, 9.728], [6.342, 1.71, 7.69], [2.511, 9.424, 8.513], [1.383, 8.343, 6.003], [6.678, 1.614, 14.262], [2.467, 2.821, 7.45], [5.47, 8.047, 7.383], [5.261, 2.635, 6.874], [6.991, 9.291, 17.847], [9.355, 0.16, 6.64], [1.267, 4.969, 6.654], [10.402, 2.577, 6.564], [9.43, 6.233, 9.04], [3.481, 10.419, 5.855], [10.253, 1.352, 8.814], [1.64, 10.209, 9.648], [5.364, 6.428, 9.493], [2.72, 5.62, 6.333], [3.206, 10.208, 14.06], [10.142, 4.532, 11.14], [5.746, 1.698, 9.22], [5.512, 7.801, 11.722], [2.393, 1.882, 11.863], [7.583, 8.795, 6.054], [6.082, 9.27, 6.519], [5.052, 1.234, 10.591], [4.364, 8.916, 11.771], [9.035, 7.691, 9.576], [2.229, 6.995, 5.569], [9.517, 10.475, 10.826], [9.071, 9.065, 6.71], [2.196, 9.582, 5.284], [7.952, 3.472, 12.684], [1.453, 8.596, 7.609], [3.56, 4.339, 5.667], [7.497, 7.792, 10.035], [3.37, 10.364, 7.495], [8.304, 8.708, 12.766], [4.518, 7.212, 8.392], [3.714, 2.834, 6.353], [5.695, 3.955, 13.14], [0.212, 9.743, 12.943], [6.548, 2.538, 12.999], [7.029, 4.911, 12.848], [9.945, 1.723, 14.483], [0.319, 0.599, 10.099], [2.593, 0.731, 12.938], [3.457, 1.497, 5.424], [0.009, 10.397, 21.608], [3.513, 2.623, 21.816], [8.296, 3.503, 15.658], [2.105, 6.772, 16.436], [-0.131, 3.998, 17.862], [7.012, 1.151, 23.196], [3.91, 6.698, 18.401], [7.008, 10.397, 21.609], [7.41, 5.886, 14.053], [1.75, 3.998, 20.065], [9.477, 1.72, 17.105], [5.26, 7.558, 23.627], [7.211, 5.185, 19.551], [3.511, 1.15, 23.195], [7.915, 1.365, 15.801], [6.908, 10.695, 19.342], [3.866, 5.538, 16.379], [1.76, 8.988, 22.092], [8.76, 3.742, 22.112], [8.758, 5.116, 23.581], [1.761, 2.301, 23.632], [8.516, 7.893, 18.169], [5.26, 8.988, 22.092], [-0.075, 10.245, 19.487], [5.263, 2.917, 17.951], [-0.058, 3.21, 15.782], [5.307, 8.056, 17.865], [3.318, 5.186, 19.551], [3.654, 10.562, 19.389], [7.009, 6.408, 23.206], [3.509, 6.408, 23.206], [5.272, 1.393, 19.582], [8.759, 7.557, 23.627], [5.258, 10.362, 23.559], [1.341, 10.55, 16.593], [1.758, 5.116, 23.581], [5.261, 3.74, 22.113], [5.322, 6.896, 16.231], [8.126, 6.877, 16.521], [1.84, 2.582, 16.013], [0.01, 6.407, 23.205], [3.501, 5.508, 11.48], [3.508, 5.148, 21.627], [0.011, 1.151, 23.195], [3.646, 9.246, 17.856], [-0.104, 8.685, 18.086], [8.635, 9.187, 19.96], [0.009, 5.149, 21.625], [5.26, 5.116, 23.58], [7.01, 5.15, 21.626], [0.628, 1.564, 19.202], [0.01, 2.626, 21.816], [8.763, 10.36, 23.56], [1.759, 7.557, 23.625], [5.242, 4.204, 19.895], [3.51, 7.871, 21.81], [0.009, 7.871, 21.808], [8.76, 8.987, 22.092], [1.575, 6.488, 19.289], [6.984, 4.119, 17.975], [1.762, 3.74, 22.112], [8.761, 2.3, 23.634], [7.01, 7.871, 21.809], [7.012, 2.626, 21.817], [6.606, 6.94, 18.948], [8.998, 6.309, 19.336], [0.148, 5.164, 19.504], [5.263, 2.3, 23.634], [1.761, 10.363, 23.56], [3.498, 4.158, 17.888], [5.243, 9.299, 19.886], [3.505, 10.396, 21.607], [3.18, 5.396, 14.483], [2.183, 9.048, 14.5], [5.292, 4.065, 16.155], [8.665, 1.152, 19.503], [3.455, 1.424, 17.808], [1.503, 6.255, 12.647], [0.151, 4.42, 14.228], [10.134, 3.345, 12.706], [1.831, 9.477, 19.858], [8.549, 9.949, 15.441], [3.59, 0.642, 15.321], [7.145, 5.042, 16.012], [10.223, 7.944, 14.936], [1.446, 7.193, 14.577], [0.087, 10.092, 14.901], [8.306, 7.992, 14.63], [8.916, 3.765, 19.956], [9.672, 2.464, 18.712], [6.627, 1.429, 17.401], [1.92, 8.052, 17.972], [2.724, 4.881, 12.929]]}, "run_times": ["melt and quench of 2 cells with the learned potential PET-MAD, 64 runs (165 atoms): 1,991 to 5,880 s each on 4 vCPUs (AMD EPYC, Intel Xeon).", "r²SCAN relaxation, 128 runs (165 atoms): 129 to 1,307 s each on 16 vCPUs (AMD EPYC, Intel Xeon).", "HSE06 single point, 4 runs (165 atoms): 437 to 1,139 s each on 16 vCPUs (AMD EPYC, Intel Xeon)."]}